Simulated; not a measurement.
{"formula": "BaPuCl4", "space_group": "C2/c", "property": "orbital make-up of the electronic states", "method": {"name": "r²SCAN+U (U = 1 eV on Pu), with Löwdin's projections of the states", "program": "dft", "known_error": "We haven't tested it with a U on an f shell, and without a U another choice of orbitals often changes a share by 10 to 60% of itself, and typically moves a centre by 0.1 eV, or by 0.3 for an early metal's d and 0.7 for a metal's p."}, "notes": ["The DFT code projects the states on free atoms' orbitals, made orthogonal by Löwdin's method, and our own script averages over energy, so counts and shares are approximate.", "A shell's centre is the mean energy of the middle 80% of its filled states, over all its element's atoms, and its marks are the means around their 10% and 90% points. Its count includes its share of the bonds, so a formally empty shell has one too.", "Energies are from the valence-band top, and states are counted down to −12 eV, or −17 for Ba 5p, Pu 6d and Cl 3p. A shell may have gaps between its marks, so its centre is a mean and needn't be a level. Weight in a distant band can pull a mark far out, and the centre too.", "The U lowers the filled states of the shell that it acts on and raises the empty ones, so these figures depend on its size.", "In reality the 5f states of Pu are much changed by spin–orbit coupling and by correlation, which are left out, so their figures are only a rough guide.", "The shares of the highest filled and the lowest empty state are means over any states that are degenerate with them. Those within 0.3 eV can differ, since a flatter band nearby can outweigh that state.", "The rest of the states lies in shells that aren't named, such as most elements' outer s, or in no orbital, as between the atoms. Most metals' empty p shells aren't projected on, so their neighbours' counts and shares take in part of that weight.", "The empty d shell of Ba is projected on for the shares, and not for the counts.", "The d shells of Ba and Pu are wide enough to take in part of the neighbours' states, so their weight in the filled states can be too high.", "These states are calculated without spin–orbit coupling, which would split Ba 5p.", "The remaining notes are on the crystal's structure and ground state.", "In our tests, r²SCAN+U put plutonium's dihalides, Pu₂Cl₅ and Pu₂Br₅ 40 to 110 meV per atom below mixtures of the metal and the trihalide. That is doubtful, since a study of the phase diagram of Pu and PuCl₃ found no lower chloride (Los Alamos report LADC-5728).", "The ground state's two gaps alone don't show whether spin–orbit coupling has inverted the bands.", "With spin–orbit coupling a gap in r²SCAN+U is usually too narrow, unless the bands are inverted, so it needn't be nearer the real one than the gap without.", "r²SCAN+U can choose the wrong magnetic order, or give one to a crystal that really has none."], "caution": "The crystal's structure or ground state is in some doubt; see the notes after the results.", "structure": {"cell": {"a": 9.295, "b": 13.459, "c": 6.725, "beta": 122.32}, "sites": [["Ba", "4e", 0, 0.1379, 0.25], ["Pu", "4e", 0, 0.503, 0.25], ["Cl", "8f", 0.1107, 0.3286, 0.5728], ["Cl", "8f", 0.2044, 0.0578, 0.7735]], "relaxed_in": "r²SCAN+U (U = 1 eV on Pu)", "starting_structure": "a calculated one from the Alexandria database"}, "values": {"filled_shells": {"Ba 5p": {"electrons_per_atom": 5.8, "centre_eV": -14.26, "lower_mark_eV": -14.4, "upper_mark_eV": -14.1}, "Pu 6d": {"electrons_per_atom": 1.4, "centre_eV": null, "lower_mark_eV": null, "upper_mark_eV": -0.6}, "Pu 5f": {"electrons_per_atom": 5.7, "centre_eV": -0.6, "lower_mark_eV": -1.6, "upper_mark_eV": -0.1}, "Cl 3p": {"electrons_per_atom": 5.6, "centre_eV": -4.94, "lower_mark_eV": -5.9, "upper_mark_eV": -4.2}}, "shares_within_0.3_eV_of_the_valence_band_top_percent": {"Pu 5f": 95, "Pu 6d": 2, "Cl 3p": 2, "the rest": 1}, "shares_within_0.3_eV_of_the_conduction_band_bottom_percent": {"Pu 5f": 89, "Pu 6d": 7, "Cl 3p": 3, "Ba 5d": 1, "the rest": 1}, "shares_of_the_highest_filled_state_percent": {"Pu 5f": 97, "Cl 3p": 1, "the rest": 2}, "shares_of_the_lowest_empty_state_percent": {"Pu 5f": 97, "Cl 3p": 2}, "other_spins_edge_below_the_valence_band_top_eV": 3.9, "other_spins_edge_above_the_conduction_band_bottom_eV": 0.8, "top_and_bottom_have_opposite_spins": false}, "ground_state": {"method": "r²SCAN+U", "program": "dft", "energy_above_hull_meV_per_atom": 0, "magnetic_order": "ferromagnetic", "kind_of_order_is_decided_in_this_method": false}, "notes_on_the_results": {"notes": ["Part of Pu 6d lies far down, among the s bands, which pull its lower mark down to −9.9 eV, and can pull its centre too, which comes out at −4.62 eV, so neither is given as a value.", "The highest energy at which Ba 5p holds most of the states is −14.07 eV, and the next band begins 7.35 eV above that.", "The remaining notes are on the crystal's structure and ground state.", "The lowest calculated mixture of competing phases rests on the fitted energy of Pu, with which that metal's compounds can be off by 1 eV for each of its atoms. Alloys and other metal-rich compounds of Pu are left out in r²SCAN+U, and one of them might lower the mixture.", "The ground state's moments on plutonium are the spins alone, without the orbital moments that spin–orbit coupling brings. The real moments on plutonium, and their order, may be quite different, or they may vanish.", "The magnetic order is undecided, since the lowest states are too close to rank with confidence.", "The electrons with a U may settle in several states, and this is the lowest that a search found in this cell."]}, "run_times": {"this_property": ["r²SCAN+U single point with density of states, 2 runs (12 atoms, 5×5×5 k-mesh, 10×10×10 k-mesh for the density of states, spin-polarised): 4.3 to 4.4 min each on 16 vCPUs (Intel Xeon).", "Of these, the runs added for the analysis of the shells (methods run: r²SCAN+U) used 70 vCPU-minutes.", "Of these, the runs added for the analysis of the band edges (methods run: r²SCAN+U) used 70 vCPU-minutes.", "A calculation may also rest on runs that weren't added for it."]}}